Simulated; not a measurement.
{"material": "amorphous SiO₂/largely crystalline HfO₂ with an oxide layer of Be", "family": "dipole layers between amorphous silica and largely crystalline hafnia", "design": {"dopant": "Be", "codopant": null, "share": 50}, "added_cations_1e14_per_cm2": {"Be": 7.26}, "method": "Learned potentials made this structure. NEP89 quenched the two films, and PET-MAD relaxed them, and then, with every mass set to 25 u, melted the middle of the stack at 5000 K, held it at 3200 K for 4.5 ps, cooled it to 1400 K in 9 ps and then to 100 K, and relaxed it. r²SCAN at 500 eV (PAW, Γ point, dipole correction) then relaxed it for up to 12 steps, towards 0.12 eV/Å. Atoms tagged 0 stayed where the potentials put them, and those tagged 2 moved as one body. The undoped stacks' and crystalline oxides' values were calculated beforehand in the DFT code, with the same PAW files. A threshold shift is the vacuum step of a blank, which is the same stack with a layer of HfO₂, less this stack's.", "check_against_measurements": "This method missed its check: for six elements, differences between mean shifts were 0.32 V off, where 0.25 was allowed and predicting no change gives 0.44. That supports a large change's direction, and not its size. The other quantities are unchecked. No measured shift was compared for Be.", "limits": "There is no silicon channel, gate metal or fixed charge, and the layer was put at the interface by hand. The potentials have no explicit long-range electrostatics. PET-MAD's energies favour large dipoles more than r²SCAN's do, so it probably exaggerates differences between layers. The slab's free faces can set its gap. The melt's height is fixed by an assumed volume for each oxide, which the added thickness mostly repeats.", "note": "This is one small glass. Its step scatters from glass to glass by 0.6 to 1.2 V, depending on the layer, so only the mean of many is a prediction. A state's shares are as the DFT code divides it among the atoms, and another division would give other shares.", "zero_of_the_shifts": "The blank only adds HfO₂ to HfO₂, which should shift nothing, yet its vacuum step lies 0.26 ± 0.05 V from that of the stack with no layer, for an unknown cause. So the zero of these shifts is unsure by about that much, and those from the blank were mostly more negative than the measured ones.", "threshold_shift_of_all_cells_V": {"mean": 0.151, "standard_error": 0.078, "cells": 127, "mean_from_the_stack_with_no_layer": 0.411}, "r2SCAN": {"vacuum_step_hafnia_less_silica_eV": -0.779, "slab_gap_eV": 4.307, "highest_filled_state_shares": {"O": 0.94, "Si": 0.03, "Hf": 0.01, "Be": 0.02}, "lowest_empty_state_shares": {"O": 0.4, "Si": 0.0, "Hf": 0.58, "Be": 0.01}, "threshold_shift_V": -0.765, "largest_force_left_eV_per_angstrom": 0.106, "dopants": {"Be": {"effective_coordination_number": 3.37, "oxygen_bond_angstrom": 1.586, "share_of_its_oxygens_on_Si": 0.48, "share_of_its_oxygens_on_Hf": 0.68}}, "Si_O_Si_bridges": 41, "oxygens_on_one_Si": 14, "O_O_bonds": 0}, "structure_from_the_learned_potentials": {"cell_angstrom": [10.5, 10.5, 28.0], "elements": "O Si Si Si O O O Si O O O O O O O Si O O Si Si O O Si O O Si O O Si O Si O Si O Si O O O Si O O O O O Si Si O O O Si O O O O Si O O Si O O O O O Si O Si O Si Si Si O O O O O Hf O Hf O O Hf Hf Hf Hf Hf O O O Hf O O O O Hf O Hf O O O O O O O O O O O O O Hf O Hf Hf O Hf Hf O O O O Hf Hf O O O Hf O O Hf O Hf Hf Hf O O O Hf O O O O Hf O O Be O O O Be O O O O Be O Be Be Be Be Be", "tags": "1110101001101010110001001000111010000111111011110110101010000101001110101111211111112121212222212212122212221221222111112111222111222211221221211111111111111111", "positions_angstrom": [[1.882, 8.324, 16.353], [7.316, 10.064, 10.247], [1.756, 7.769, 14.778], [6.634, 8.382, 7.682], [4.313, 5.624, 13.515], [3.826, 2.789, 8.996], [8.92, 10.216, 10.081], [9.465, 2.589, 8.449], [0.504, 2.255, 7.986], [0.438, 8.246, 13.977], [0.79, 5.885, 10.538], [0.215, 10.23, 7.943], [4.13, 9.562, 11.797], [9.564, 5.928, 6.262], [6.41, 0.935, 10.207], [0.152, 10.073, 6.308], [3.961, 2.039, 11.337], [8.165, 4.777, 11.025], [8.408, 1.641, 6.013], [4.251, 2.934, 7.457], [5.741, 6.997, 7.683], [6.541, 0.733, 15.146], [5.97, 5.375, 7.604], [7.142, 5.053, 6.541], [5.894, 5.999, 11.431], [5.689, 0.572, 6.275], [8.088, 7.968, 7.138], [10.138, 7.206, 8.572], [10.449, 10.067, 10.668], [3.04, 8.466, 13.996], [6.596, 4.773, 10.645], [8.391, 1.663, 7.647], [3.326, 3.245, 10.442], [6.766, 9.087, 9.124], [2.854, 0.858, 6.32], [1.548, 0.157, 5.648], [4.211, 0.313, 5.605], [0.951, 0.747, 10.16], [0.03, 7.276, 10.195], [8.599, 7.503, 19.003], [3.898, 4.682, 10.866], [9.599, 7.518, 11.591], [1.718, 3.416, 10.478], [4.683, 4.481, 7.158], [9.782, 8.543, 12.894], [5.55, 9.7, 12.444], [6.919, 9.36, 11.651], [9.208, 2.548, 10.108], [3.076, 2.492, 6.395], [8.861, 3.385, 11.489], [10.265, 3.975, 12.16], [6.43, 4.784, 9.04], [0.781, 8.719, 10.236], [9.149, 4.119, 8.053], [4.316, 5.89, 11.895], [2.651, 0.53, 7.93], [5.627, 8.803, 13.802], [9.586, 7.378, 7.039], [9.504, 0.503, 5.614], [8.792, 3.213, 5.614], [6.974, 1.133, 5.424], [6.182, 3.288, 11.194], [6.045, 9.573, 6.769], [5.575, 1.81, 11.294], [5.433, 1.809, 7.311], [8.686, 4.574, 6.559], [8.465, 8.603, 13.826], [1.729, 0.686, 17.85], [1.137, 4.592, 11.447], [1.196, 0.878, 8.564], [8.259, 2.699, 12.837], [10.424, 8.464, 6.142], [6.233, 0.156, 18.008], [4.345, 7.071, 15.873], [9.218, 4.621, 14.697], [8.57, 6.031, 16.125], [10.256, 1.227, 20.761], [7.199, 9.216, 15.174], [4.935, 9.379, 16.12], [8.52, 5.045, 17.841], [3.22, 3.693, 18.429], [10.431, 5.822, 18.667], [4.904, 5.152, 15.475], [7.232, 8.785, 18.392], [6.756, 5.006, 22.149], [1.262, 7.419, 18.86], [5.007, 8.958, 22.514], [3.496, 2.404, 16.893], [5.007, 7.59, 21.043], [1.75, 6.207, 14.76], [3.251, 3.755, 20.564], [6.755, 6.474, 20.755], [10.259, 3.755, 20.567], [10.255, 5.004, 22.152], [3.253, 1.226, 20.758], [8.026, 1.1, 17.547], [5.003, 3.708, 22.514], [1.508, 8.954, 22.515], [0.649, 10.046, 18.24], [10.254, 6.474, 20.759], [6.898, 4.916, 15.6], [1.508, 3.708, 22.526], [1.505, 0.897, 22.576], [8.505, 0.901, 22.575], [1.204, 1.258, 16.348], [8.502, 6.152, 22.573], [6.762, 3.753, 20.566], [5.006, 0.899, 22.568], [5.237, 7.932, 18.719], [5.006, 2.34, 21.043], [6.763, 9.003, 20.56], [2.54, 2.365, 15.114], [1.505, 7.589, 21.041], [1.504, 6.151, 22.573], [8.506, 7.591, 21.041], [7.621, 3.102, 14.774], [0.616, 2.726, 14.451], [10.231, 6.902, 16.933], [8.234, 2.569, 18.91], [4.808, 4.802, 17.561], [10.256, 10.251, 22.147], [4.96, 0.95, 16.696], [3.995, 1.101, 14.727], [7.237, 7.552, 16.386], [3.257, 6.475, 20.759], [6.758, 10.254, 22.145], [10.258, 9.004, 20.56], [3.208, 10.426, 17.667], [6.665, 3.841, 18.422], [5.034, 2.681, 18.996], [1.505, 2.342, 21.05], [8.508, 2.344, 21.048], [3.255, 10.251, 22.145], [8.511, 3.709, 22.525], [1.785, 2.004, 18.83], [6.577, 2.546, 16.879], [3.254, 5.003, 22.15], [6.759, 1.225, 20.756], [5.689, 3.091, 14.312], [5.007, 6.151, 22.576], [8.509, 8.958, 22.517], [3.817, 8.38, 17.425], [3.255, 9.003, 20.558], [3.137, 4.202, 15.154], [10.029, 9.921, 19.291], [5.766, 0.896, 12.681], [1.5, 4.719, 18.274], [9.0, 1.97, 15.925], [3.33, 8.41, 12.384], [10.218, 10.003, 12.273], [8.582, 10.318, 19.068], [8.338, 9.752, 16.697], [2.003, 4.645, 12.756], [0.804, 8.021, 17.468], [3.347, 7.11, 11.64], [2.651, 5.263, 13.986], [10.339, 3.927, 13.841], [10.464, 1.909, 15.597], [4.428, 8.383, 14.801], [5.421, 1.538, 14.138]]}, "structure_after_r2SCAN": {"cell_angstrom": [10.5, 10.5, 28.0], "elements": "O Si Si Si O O O Si O O O O O O O Si O O Si Si O O Si O O Si O O Si O Si O Si O Si O O O Si O O O O O Si Si O O O Si O O O O Si O O Si O O O O O Si O Si O Si Si Si O O O O O Hf O Hf O O Hf Hf Hf Hf Hf O O O Hf O O O O Hf O Hf O O O O O O O O O O O O O Hf O Hf Hf O Hf Hf O O O O Hf Hf O O O Hf O O Hf O Hf Hf Hf O O O Hf O O O O Hf O O Be O O O Be O O O O Be O Be Be Be Be Be", "tags": "1110101001101010110001001000111010000111111011110110101010000101001110101111211111112121212222212212122212221221222111112111222111222211221221211111111111111111", "positions_angstrom": [[2.281, 8.45, 16.206], [7.456, 10.068, 10.167], [2.162, 7.82, 14.671], [6.634, 8.382, 7.682], [4.488, 5.62, 13.404], [3.826, 2.789, 8.996], [9.045, 10.178, 9.935], [9.465, 2.589, 8.449], [0.504, 2.255, 7.986], [0.896, 8.226, 13.732], [1.033, 5.855, 10.381], [0.215, 10.23, 7.943], [4.481, 9.575, 11.709], [9.564, 5.928, 6.262], [6.569, 0.952, 10.141], [0.152, 10.073, 6.308], [4.153, 2.03, 11.349], [8.308, 4.78, 10.943], [8.408, 1.641, 6.013], [4.251, 2.934, 7.457], [5.741, 6.997, 7.683], [6.982, 0.687, 15.026], [5.97, 5.375, 7.604], [7.142, 5.053, 6.541], [6.045, 6.038, 11.346], [5.689, 0.572, 6.275], [8.088, 7.968, 7.138], [10.138, 7.206, 8.572], [10.517, 10.006, 10.63], [3.456, 8.49, 13.901], [6.737, 4.782, 10.612], [8.391, 1.663, 7.647], [3.466, 3.222, 10.478], [6.766, 9.087, 9.124], [2.854, 0.858, 6.32], [1.548, 0.157, 5.648], [4.211, 0.313, 5.605], [1.005, 0.718, 10.165], [0.185, 7.224, 10.133], [9.131, 7.427, 18.833], [3.964, 4.687, 10.9], [9.818, 7.348, 11.557], [1.873, 3.351, 10.595], [4.683, 4.481, 7.158], [10.047, 8.359, 12.854], [5.872, 9.719, 12.416], [7.241, 9.397, 11.621], [9.255, 2.503, 10.077], [3.076, 2.492, 6.395], [9.006, 3.389, 11.435], [10.403, 3.974, 12.028], [6.43, 4.784, 9.04], [0.893, 8.688, 10.19], [9.149, 4.119, 8.053], [4.48, 5.944, 11.816], [2.651, 0.53, 7.93], [6.006, 8.775, 13.722], [9.586, 7.378, 7.039], [9.504, 0.503, 5.614], [8.792, 3.213, 5.614], [6.974, 1.133, 5.424], [6.311, 3.314, 11.179], [6.045, 9.573, 6.769], [5.771, 1.812, 11.264], [5.433, 1.809, 7.311], [8.686, 4.574, 6.559], [8.848, 8.145, 13.923], [2.238, 0.705, 17.716], [1.272, 4.622, 11.405], [1.196, 0.878, 8.564], [8.426, 2.669, 12.75], [10.424, 8.464, 6.142], [6.789, 0.089, 17.819], [4.76, 7.045, 15.776], [9.723, 4.605, 14.581], [9.016, 6.074, 15.894], [10.794, 1.145, 20.58], [7.585, 9.152, 15.123], [5.379, 9.342, 16.038], [8.978, 5.005, 17.593], [3.725, 3.673, 18.267], [10.9, 5.766, 18.473], [5.306, 5.087, 15.324], [7.737, 8.72, 18.255], [7.294, 4.924, 21.968], [1.796, 7.362, 18.647], [5.546, 8.876, 22.332], [3.983, 2.39, 16.737], [5.546, 7.508, 20.862], [2.182, 6.271, 14.838], [3.79, 3.674, 20.382], [7.294, 6.392, 20.574], [10.798, 3.673, 20.385], [10.794, 4.922, 21.971], [3.792, 1.144, 20.577], [8.571, 1.039, 17.359], [5.541, 3.627, 22.333], [2.047, 8.873, 22.334], [1.174, 10.118, 18.18], [10.793, 6.392, 20.578], [7.332, 5.018, 15.321], [2.046, 3.626, 22.345], [2.043, 0.815, 22.395], [9.044, 0.819, 22.394], [1.676, 1.269, 16.23], [9.04, 6.071, 22.392], [7.301, 3.671, 20.385], [5.545, 0.817, 22.387], [5.708, 7.893, 18.589], [5.545, 2.258, 20.861], [7.302, 8.921, 20.379], [3.01, 2.292, 14.974], [2.043, 7.507, 20.859], [2.043, 6.069, 22.392], [9.045, 7.51, 20.86], [8.072, 3.136, 14.702], [1.104, 2.675, 14.261], [10.699, 6.858, 16.75], [8.778, 2.512, 18.736], [5.321, 4.74, 17.376], [10.794, 10.17, 21.965], [5.435, 0.93, 16.616], [4.456, 1.011, 14.647], [7.628, 7.555, 16.39], [3.796, 6.393, 20.578], [7.296, 10.173, 21.964], [10.796, 8.922, 20.378], [3.711, 10.435, 17.557], [7.214, 3.783, 18.27], [5.563, 2.594, 18.794], [2.043, 2.26, 20.868], [9.046, 2.262, 20.866], [3.793, 10.169, 21.964], [9.049, 3.627, 22.343], [2.328, 2.027, 18.684], [7.139, 2.53, 16.716], [3.793, 4.922, 21.969], [7.298, 1.144, 20.574], [6.055, 3.09, 14.332], [5.546, 6.069, 22.395], [9.048, 8.876, 22.335], [4.249, 8.34, 17.344], [3.793, 8.921, 20.377], [3.489, 4.165, 15.034], [10.55, 9.907, 19.163], [6.068, 0.915, 12.622], [2.005, 4.706, 18.111], [9.491, 1.961, 15.744], [3.644, 8.46, 12.299], [10.201, 9.872, 12.218], [9.099, 10.245, 18.886], [8.898, 9.726, 16.46], [1.886, 4.781, 12.879], [1.294, 7.898, 17.264], [3.523, 7.168, 11.544], [2.92, 5.274, 13.98], [10.961, 4.024, 13.701], [10.95, 1.901, 15.414], [4.828, 8.366, 14.736], [5.868, 1.524, 14.102]]}, "run_times": ["melt and quench of 2 cells with the learned potential PET-MAD, 64 runs (160 atoms): 2,552 to 5,423 s each on 4 vCPUs (AMD EPYC, Intel Xeon).", "r²SCAN relaxation, 127 runs (160 atoms): 100 to 763 s each on 16 vCPUs (AMD EPYC, Intel Xeon).", "HSE06 single point, 4 runs (160 atoms): 381 to 795 s each on 16 vCPUs (AMD EPYC, Intel Xeon)."]}